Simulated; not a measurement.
{"formula": "Ti2GeSi3", "space_group": "C222_1", "property": "vacancy", "of": {"defect": "Ge vacancy", "ends_as": "Si on Ge's site beside a vacancy of Si", "charge": 0}, "method": {"name": "r²SCAN supercell, relaxed in a fixed cell", "program": "dft", "known_error": "In 25 pure metals the vacancy's energy was 0.3 eV from the measured one on average and up to 1.1 eV off; no alloy or metallic compound was checked, and of magnetic compounds only two oxides, whose O vacancies were 0.3 and 0.9 eV too high."}, "notes": ["It is in a supercell of 48 atoms that repeats every 9.6 Å."], "caution": "Some of these results are doubtful; see the notes after them.", "structure": {"cell": {"a": 4.843, "b": 8.335, "c": 8.581}, "sites": [["Ti", "4a", 0.2472, 0, 0], ["Ti", "4b", 0, 0.751, 0.25], ["Ge", "4b", 0, 0.4146, 0.25], ["Si", "4b", 0, 0.0873, 0.25], ["Si", "8c", 0.244, 0.1638, 0.4968]], "relaxed_in": "r²SCAN", "starting_structure": "an ordered model of a disordered alloy, made by putting other elements into a structure from the Materials Project or the Crystallography Open Database and relaxing it with the learned potential PET-OMat"}, "values": {"formation_energy_with_its_atom_put_in_its_element_eV": 1.95, "the_same_with_no_atom_moved_eV": 2.29, "element_as": "Ge (space group Fd-3m)", "change_of_net_moment_muB": 0.0}, "ground_state": {"method": "r²SCAN", "program": "dft", "energy_above_hull_meV_per_atom": 65, "magnetic_order": "none"}, "notes_on_the_results": {"notes": ["Relaxing moves the nearest atoms: 5 Ti by 0.01 Å inwards on average; 5 Si by 0.04 to 2.62 Å inwards. One Si atom moves into the empty site and leaves its own, so the defect is an antisite beside a vacancy of Si. The distances that shorten by 0.4 Å or more, to under 3.6 Å, are 2 Si–Ti from 4.23 to 2.58 Å, 1 Si–Ti from 5.53 to 2.91 Å, 2 Si–Si from 3.25 to 2.49 Å, 2 Si–Si from 4.82 to 2.83 Å and 2 Si–Si from 5.40 to 3.29 Å.", "A learned potential (PET-OMat) gave DFT its first guess. It also pushed the atoms around this vacancy to look for other minima, and found two low ones. One of those led DFT to the form that counts. Such a search can miss a still lower one. Also relaxed: the same site from its first guess, 0.12 eV higher (its largest move is Si's 0.14 Å); the same site from another pushed guess, 0.34 eV higher (its largest move is Si's 1.55 Å and its shortest new contact is Si–Si at 2.32 Å). Part of that comparison is only on the relaxation's coarser k-points.", "The crystal lies above a mixture that has elemental Ge, so Ge's chemical potential in it may be above the element's, which would raise the energy by as much."]}, "run_times": {"this_property": ["The learned potential PET-OMat, relaxations of a supercell with a vacancy (47 atoms, 1 defect position): 31 s on 16 vCPUs (Intel Xeon).", "r²SCAN relaxation in a fixed cell, 4 runs (3×3×3 k-mesh): from 30 s (48 atoms, 5 steps) to 53 s (47 atoms, 5 steps) on 16 vCPUs (AMD EPYC), summing to 2.8 min.", "r²SCAN single point, 10 runs: from 13 s (12 atoms, 864 k-points) to 2.1 min (47 atoms, 6×6×6 k-mesh) on 16 vCPUs (AMD EPYC), summing to 10 min.", "r²SCAN single point (12 atoms, 108 k-points): 13 s on 4 vCPUs (AMD EPYC).", "Together these used 3.6 vCPU-hours.", "Its runs, timed or not, include those on the perfect crystal, but not any shared ones behind its element's energy."]}}